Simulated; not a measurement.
{"material": "WIr on SiGe(110)", "family": "metallic compounds on silicon and germanium", "design": {"semiconductor": "SiGe", "face": "(110)", "contact": "WIr"}, "name": "WIr on SiGe(110)", "semiconductor": "SiGe", "semiconductor_face": "(110)", "contact": "WIr", "contact_structure": "relaxed from COD 1523681", "contact_space_group": "Pmma", "spin": "none, so any magnetic order is left out", "terminating_element": null, "segregated_element": null, "method": "Periodic cells of alternating semiconductor and contact, each with two interfaces and its own orientation of the contact, which takes the strain. The learned potential PET-MAD chose each cell's endings and arrangement. Our DFT code then relaxed all but the semiconductor's middle in r²SCAN (PAW, 480 eV). A barrier joins r²SCAN's Fermi level to the bulk's HSE06 band edges through the electrostatic potential in that middle, with spin–orbit coupling in the valence edge. It and the interface energy are means of the cell's two interfaces. The interface energy is against the bulk semiconductor and the strained contact, whose strain energy is the learned potential's, at the chemical potentials given, which are in the middle of any range that is left free, and against the pure element for any added atoms. That with no reservoir has each cell at the potentials that favour it least, of those that the two crystals allow. A relaxation has settled once its forces are under 0.12 eV/Å and the next step promises under 0.03 eV, or once they are under 0.35 eV/Å and two steps have gained under 0.03 eV.", "check_against_measurements": {"summary": "This method failed its comparison with measurements on such contacts. Against published barriers of 12 compound contacts on Si and Ge, half of them sputtered nitrides and most with one reading, it was 0.30 eV off (root mean square). The difference between two contacts was 0.36 eV off, which is worse than the 0.26 eV of predicting none, and had the right sign in only 7 of 18 pairs that differ by 0.2 eV or more. Three of the nitrides, including the worst miss, had an amorphous layer at the interface, which the calculation lacks, but it fails without them too. SiGe and interface energies are unchecked. So these values are this method's, and aren't known to be a real contact's.", "properties": {}}, "notes": ["every interface is clean and at 0 K; the search lets the outer 3 to 4 Å of each crystal mix, which for a reactive metal can take up most or all of the contact, as that may be only 11 Å thick", "the search is short and can miss the lowest arrangement, and the barriers have no image lowering or band bending", "the k-mesh is shifted to leave out the zone's centre, so states at a band's very edge aren't sampled; a negative barrier means that the Fermi level lies in the band, and its size is rough", "VASP supplied the band edges' small steps from the k-mesh to the true extrema, and the spin–orbit shift", "SiGe is an ordered crystal, which stands for the alloy with equal parts"], "caution": "Some of these results are doubtful; see the notes after them.", "electron_barrier_eV": 0.71, "hole_barrier_eV": 0.32, "hse06_band_gap_eV": 1.03, "interface_energy_J_per_m2": 0.62, "interface_energy_with_no_reservoir_J_per_m2": 1.0, "values_are": "means over the cells", "cells_without_a_result": 0, "barrier_standard_error_eV": 0.07, "barrier_standard_error_is": "from the 0.14 eV by which such a contact's cells usually scatter", "chemical_potentials_against_the_elements_eV": {"Si": 0.01, "Ge": 0.01, "W": -0.3, "Ir": -0.3}, "cells": [{"contact_face": "(101)", "contact_strains_percent": [0.2, -0.5], "area_angstrom2": 108.7, "formula": "Ge61Ir62Si65W48", "electron_barrier_eV": 0.69, "hole_barrier_eV": 0.35, "interface_energy_J_per_m2": 0.87, "depth_of_the_deepest_atom_whose_bonding_differs_from_the_bulks_angstrom": 5.9, "k_mesh": [6, 2, 1], "largest_force_eV_per_angstrom": 0.119, "relaxation_settled": true, "thickest_mixed_layer_angstrom": 2.9, "contact_atoms": 110, "contact_atoms_over_3.6_angstrom_from_the_semiconductors": 64, "structure_from_the_learned_potential": {"lattice_angstrom": [[0.0, 5.545, 0.0], [-19.603, 0.0, 0.0], [-5.803, 0.836, 38.515]], "species": ["Ir", "Ir", "Ir", "Ir", "Ir", "Ir", "W", "W", "W", "W", "W", "W", "W", "W", "W", "W", "W", "W", "Ir", "Ir", "Ir", "Ir", "Ir", "Ir", "Ir", "Ir", "Ir", "Ir", "Ir", "Ir", "Si", "Si", "Si", "Si", "Ge", "Si", "Si", "Si", "Ge", "Ge", "Ge", "Si", "Si", "Si", "Ge", "Ge", "Ge", "Ge", "Ge", "Si", "Si", "Ge", "Si", "Ge", "Si", "Si", "Si", "Si", "Ge", "Ge", "Ge", "Si", "Si", "Si", "Si", "Si", "Ge", "Ge", "Ge", "Ge", "Ge", "Si", "Si", "Si", "Si", "Si", "Ge", "Ge", "Ge", "Ge", "Ge", "Si", "Si", "Si", "Si", "Si", "Ge", "Ge", "Ge", "Ge", "Ge", "Si", "Si", "Si", "Si", "Si", "Ge", "Ge", "Ge", "Ge", "Ge", "Si", "Si", "Si", "Si", "Si", "Ge", "Ge", "Ge", "Ge", "Ge", "Si", "Si", "Si", "Si", "Si", "Ge", "Ge", "Ge", "Ge", "Ge", "Si", "Si", "Si", "Si", "Si", "Ge", "Ge", "Ge", "Ge", "Ge", "Ge", "Ge", "Ge", "Ge", "Ge", "Si", "Si", "Si", "Si", "Si", "Si", "Ge", "Ir", "Si", "Ir", "Ge", "Si", "Ge", "Si", "Ge", "Si", "Si", "Ge", "Ge", "Ge", "Si", "Si", "Ir", "Ir", "Ir", "Ir", "Ir", "Ir", "Ir", "Ir", "Ir", "Ir", "Ir", "Ir", "W", "W", "W", "W", "W", "W", "W", "W", "W", "W", "W", "W", "Ir", "Ir", "Ir", "Ir", "Ir", "Ir", "Ir", "Ir", "Ir", "Ir", "Ir", "Ir", "W", "W", "W", "W", "W", "W", "W", "W", "W", "W", "W", "W", "Ir", "Ir", "Ir", "Ir", "Ir", "Ir", "Ir", "Ir", "Ir", "Ir", "Ir", "Ir", "W", "W", "W", "W", "W", "W", "W", "W", "W", "W", "W", "W", "Ir", "Ir", "Ir", "Ir", "Ir", "Ir"], "cartesian_positions_angstrom": [[-17.871, 0.551, -16.41], [-17.873, 3.318, -16.405], [-11.358, 0.518, -16.381], [-11.356, 3.29, -16.382], [-4.834, 0.536, -16.333], [-4.837, 3.311, -16.327], [-2.808, 1.944, -15.246], [-2.796, 4.71, -15.251], [-9.341, 1.886, -15.252], [-15.855, 4.706, -15.256], [-9.345, 4.665, -15.226], [-15.858, 1.942, -15.25], [-13.182, 1.911, -14.88], [-0.05, 4.727, -14.852], [-13.193, 4.682, -14.876], [-6.653, 4.679, -14.832], [-6.665, 1.904, -14.826], [-0.062, 1.941, -14.75], [-17.614, 0.536, -13.619], [-17.643, 3.367, -13.61], [-11.166, 3.266, -13.528], [-11.148, 0.492, -13.52], [-4.619, 0.554, -13.464], [-4.601, 3.313, -13.459], [-1.758, 0.538, -13.215], [-1.731, 3.356, -13.165], [-8.321, 0.502, -13.088], [-8.316, 3.251, -13.088], [-14.801, 0.549, -13.116], [-14.815, 3.308, -13.078], [-12.955, 1.968, -12.226], [-12.868, 4.659, -12.238], [-6.317, 2.003, -12.198], [-6.457, 4.664, -12.2], [-19.429, 4.702, -12.156], [-16.633, 1.963, -12.008], [-3.183, 1.947, -11.96], [-9.952, 1.892, -11.956], [-3.375, 4.678, -11.756], [-16.398, 4.675, -11.768], [-9.987, 4.564, -11.658], [-7.753, 5.458, -10.022], [-19.586, 0.188, -9.933], [-11.759, 5.263, -9.897], [-13.588, 1.295, -9.86], [-5.898, 1.408, -9.805], [-17.563, 1.543, -9.782], [-2.09, 1.464, -9.77], [-9.834, 1.254, -9.665], [-15.716, 5.587, -9.646], [-3.954, 5.535, -9.607], [-0.001, 4.286, -7.937], [-13.693, 2.698, -7.88], [-7.829, 4.158, -7.947], [-5.908, 2.757, -7.845], [-9.773, 2.75, -7.824], [-1.942, 2.857, -7.843], [-17.658, 2.88, -7.834], [-11.754, 4.069, -7.842], [-15.63, 4.123, -7.783], [-3.955, 4.118, -7.733], [-11.754, -0.022, -5.905], [-7.845, -0.04, -5.923], [-3.922, 0.032, -5.849], [0.001, 0.018, -5.897], [-15.677, 0.012, -5.866], [-13.708, 1.37, -5.882], [-9.786, 1.366, -5.871], [-5.906, 1.374, -5.88], [-1.943, 1.416, -5.898], [-17.648, 1.411, -5.904], [-9.802, 2.772, -3.921], [-5.881, 2.772, -3.921], [-1.96, 2.772, -3.921], [-17.643, 2.772, -3.921], [-13.722, 2.772, -3.921], [-11.762, 4.158, -3.921], [-7.841, 4.158, -3.921], [-3.921, 4.158, -3.921], [0.0, 4.158, -3.921], [-15.682, 4.158, -3.921], [-7.841, 0.0, -1.96], [-3.921, 0.0, -1.96], [0.0, 0.0, -1.96], [-15.682, 0.0, -1.96], [-11.762, 0.0, -1.96], [-9.802, 1.386, -1.96], [-5.881, 1.386, -1.96], [-1.96, 1.386, -1.96], [-17.643, 1.386, -1.96], [-13.722, 1.386, -1.96], [-5.881, 2.772, 0.0], [-1.96, 2.772, 0.0], [-17.643, 2.772, 0.0], [-13.722, 2.772, 0.0], [-9.802, 2.772, 0.0], [-7.841, 4.158, 0.0], [-3.921, 4.158, 0.0], [0.0, 4.158, 0.0], [-15.682, 4.158, 0.0], [-11.762, 4.158, 0.0], [-3.921, 0.0, 1.96], [0.0, 0.0, 1.96], [-15.682, 0.0, 1.96], [-11.762, 0.0, 1.96], [-7.841, 0.0, 1.96], [-5.881, 1.386, 1.96], [-1.96, 1.386, 1.96], [-17.643, 1.386, 1.96], [-13.722, 1.386, 1.96], [-9.802, 1.386, 1.96], [-1.96, 2.772, 3.921], [-17.643, 2.772, 3.921], [-13.722, 2.772, 3.921], [-9.802, 2.772, 3.921], [-5.881, 2.772, 3.921], [-3.921, 4.158, 3.921], [0.0, 4.158, 3.921], [-15.682, 4.158, 3.921], [-11.762, 4.158, 3.921], [-7.841, 4.158, 3.921], [0.029, 0.045, 5.871], [-15.742, 0.042, 5.876], [-11.858, 0.041, 5.823], [-7.862, -0.067, 5.916], [-3.83, 0.024, 5.802], [-1.886, 1.451, 5.98], [-17.659, 1.454, 5.949], [-13.824, 1.465, 6.019], [-9.843, 1.324, 5.814], [-5.871, 1.287, 5.82], [-11.785, 3.871, 7.475], [-3.67, 4.043, 7.612], [-7.311, 4.013, 7.772], [-19.488, 4.337, 7.885], [-15.841, 4.346, 7.9], [-17.674, 2.813, 8.006], [-13.886, 2.93, 8.124], [-1.677, 2.813, 8.095], [-4.737, 0.334, 8.696], [-9.385, 1.572, 8.151], [-5.382, 2.588, 8.35], [-11.517, 0.513, 8.792], [-7.071, 0.909, 8.149], [-10.369, 3.848, 9.393], [-8.292, 2.965, 9.679], [-2.206, 5.741, 9.714], [-16.752, 5.395, 9.966], [-14.003, 5.525, 10.228], [-19.136, 5.343, 10.176], [-7.756, 5.65, 10.411], [-14.187, 2.725, 10.549], [-1.382, 2.763, 10.551], [-17.752, 2.526, 10.581], [-4.909, 5.523, 10.992], [-5.004, 2.819, 10.797], [-11.293, 5.579, 11.152], [-11.391, 2.692, 11.114], [-15.818, 1.3, 11.644], [-9.407, 4.163, 11.853], [-2.901, 4.164, 11.748], [-9.392, 1.431, 11.846], [-15.861, 4.068, 11.742], [-2.908, 1.391, 11.823], [-0.028, 1.352, 11.997], [-13.079, 4.147, 12.232], [-0.065, 4.12, 12.148], [-13.1, 1.37, 12.275], [-6.644, 4.161, 12.248], [-6.614, 1.422, 12.313], [-17.604, 5.502, 13.32], [-17.616, 2.732, 13.337], [-4.549, 2.784, 13.498], [-4.576, 5.547, 13.562], [-11.023, 5.538, 13.638], [-11.035, 2.783, 13.625], [-1.825, 5.516, 13.834], [-1.824, 2.75, 13.876], [-8.364, 2.781, 13.966], [-14.91, 5.505, 13.883], [-8.366, 5.555, 13.963], [-14.89, 2.728, 13.932], [-19.401, 1.357, 14.933], [-19.396, 4.134, 14.968], [-12.894, 4.142, 15.071], [-12.888, 1.366, 15.082], [-6.346, 4.158, 15.089], [-6.342, 1.394, 15.108], [-10.108, 4.156, 15.665], [-3.566, 4.149, 15.56], [-16.674, 4.128, 15.475], [-10.106, 1.387, 15.662], [-3.568, 1.384, 15.558], [-16.674, 1.348, 15.474], [-8.066, 2.768, 16.764], [-1.515, 2.759, 16.656], [-14.651, 2.746, 16.691], [-8.067, 5.54, 16.752], [-1.519, 5.531, 16.65], [-14.649, 5.52, 16.683], [-11.912, 2.763, 17.241], [-5.343, 2.771, 17.221], [-18.425, 2.745, 17.134], [-11.91, 5.535, 17.244], [-5.343, 5.541, 17.223], [-18.429, 5.522, 17.138], [-9.869, 4.148, 18.413], [-3.302, 4.152, 18.341], [-16.41, 4.134, 18.319], [-9.87, 1.376, 18.412], [-3.304, 1.378, 18.341], [-16.407, 1.36, 18.322], [-7.101, 4.155, 18.858], [-0.555, 4.141, 18.784], [-13.661, 4.139, 18.831], [-7.101, 1.382, 18.859], [-0.556, 1.367, 18.784], [-13.66, 1.364, 18.831], [-5.056, 2.771, 19.976], [-18.138, 2.751, 19.953], [-11.623, 2.752, 20.012], [-5.057, 5.541, 19.977], [-18.138, 5.523, 19.956], [-11.62, 5.523, 20.013], [-8.891, 2.767, 20.519], [-2.338, 2.762, 20.459], [-15.436, 2.748, 20.469], [-8.881, 5.538, 20.519], [-2.341, 5.534, 20.463], [-15.437, 5.519, 20.474], [-6.832, 4.149, 21.64], [-0.309, 4.142, 21.578], [-13.405, 4.129, 21.623], [-6.832, 1.396, 21.637], [-0.31, 1.37, 21.578], [-13.404, 1.356, 21.622]]}, "structure_relaxed_in_r2scan": {"lattice_angstrom": [[0.0, 5.545, 0.0], [-19.603, 0.0, 0.0], [-5.757, 0.841, 38.452]], "species": ["Ir", "Ir", "Ir", "Ir", "Ir", "Ir", "W", "W", "W", "W", "W", "W", "W", "W", "W", "W", "W", "W", "Ir", "Ir", "Ir", "Ir", "Ir", "Ir", "Ir", "Ir", "Ir", "Ir", "Ir", "Ir", "Si", "Si", "Si", "Si", "Ge", "Si", "Si", "Si", "Ge", "Ge", "Ge", "Si", "Si", "Si", "Ge", "Ge", "Ge", "Ge", "Ge", "Si", "Si", "Ge", "Si", "Ge", "Si", "Si", "Si", "Si", "Ge", "Ge", "Ge", "Si", "Si", "Si", "Si", "Si", "Ge", "Ge", "Ge", "Ge", "Ge", "Si", "Si", "Si", "Si", "Si", "Ge", "Ge", "Ge", "Ge", "Ge", "Si", "Si", "Si", "Si", "Si", "Ge", "Ge", "Ge", "Ge", "Ge", "Si", "Si", "Si", "Si", "Si", "Ge", "Ge", "Ge", "Ge", "Ge", "Si", "Si", "Si", "Si", "Si", "Ge", "Ge", "Ge", "Ge", "Ge", "Si", "Si", "Si", "Si", "Si", "Ge", "Ge", "Ge", "Ge", "Ge", "Si", "Si", "Si", "Si", "Si", "Ge", "Ge", "Ge", "Ge", "Ge", "Ge", "Ge", "Ge", "Ge", "Ge", "Si", "Si", "Si", "Si", "Si", "Si", "Ge", "Ir", "Si", "Ir", "Ge", "Si", "Ge", "Si", "Ge", "Si", "Si", "Ge", "Ge", "Ge", "Si", "Si", "Ir", "Ir", "Ir", "Ir", "Ir", "Ir", "Ir", "Ir", "Ir", "Ir", "Ir", "Ir", "W", "W", "W", "W", "W", "W", "W", "W", "W", "W", "W", "W", "Ir", "Ir", "Ir", "Ir", "Ir", "Ir", "Ir", "Ir", "Ir", "Ir", "Ir", "Ir", "W", "W", "W", "W", "W", "W", "W", "W", "W", "W", "W", "W", "Ir", "Ir", "Ir", "Ir", "Ir", "Ir", "Ir", "Ir", "Ir", "Ir", "Ir", "Ir", "W", "W", "W", "W", "W", "W", "W", "W", "W", "W", "W", "W", "Ir", "Ir", "Ir", "Ir", "Ir", "Ir"], "cartesian_positions_angstrom": [[-17.891, 0.533, -16.366], [-17.892, 3.301, -16.362], [-11.38, 0.499, -16.328], [-11.366, 3.268, -16.328], [-4.876, 0.529, -16.289], [-4.878, 3.293, -16.284], [-2.84, 1.929, -15.188], [-2.848, 4.693, -15.226], [-9.344, 1.857, -15.135], [-15.875, 4.69, -15.203], [-9.358, 4.644, -15.123], [-15.884, 1.92, -15.217], [-13.193, 1.884, -14.849], [-0.046, 4.716, -14.804], [-13.204, 4.658, -14.856], [-6.668, 4.671, -14.782], [-6.673, 1.889, -14.762], [-0.062, 1.93, -14.688], [-17.597, 0.518, -13.575], [-17.649, 3.347, -13.572], [-11.208, 3.231, -13.475], [-11.173, 0.462, -13.459], [-4.648, 0.544, -13.375], [-4.578, 3.304, -13.402], [-1.778, 0.514, -13.201], [-1.718, 3.369, -13.169], [-8.328, 0.455, -12.911], [-8.306, 3.217, -13.004], [-14.803, 0.532, -13.054], [-14.845, 3.29, -13.022], [-12.954, 1.957, -12.205], [-12.894, 4.64, -12.212], [-6.287, 2.04, -12.145], [-6.402, 4.633, -12.174], [-19.343, 4.751, -12.132], [-16.642, 1.957, -11.96], [-3.138, 1.957, -11.937], [-9.995, 1.903, -11.896], [-3.362, 4.664, -11.703], [-16.456, 4.654, -11.722], [-10.048, 4.52, -11.632], [-7.79, 5.535, -10.076], [-19.582, 0.19, -9.914], [-11.727, 5.208, -9.901], [-13.54, 1.301, -9.877], [-5.894, 1.419, -9.799], [-17.556, 1.54, -9.752], [-2.112, 1.449, -9.757], [-9.885, 1.296, -9.617], [-15.692, 5.594, -9.655], [-3.967, 5.516, -9.573], [-0.004, 4.28, -7.932], [-13.682, 2.7, -7.866], [-7.848, 4.171, -7.997], [-5.925, 2.768, -7.837], [-9.789, 2.776, -7.786], [-1.95, 2.85, -7.831], [-17.641, 2.892, -7.823], [-11.761, 4.09, -7.812], [-15.61, 4.131, -7.789], [-3.965, 4.107, -7.713], [-11.755, -0.007, -5.891], [-7.847, -0.035, -5.942], [-3.928, 0.034, -5.846], [0.001, 0.022, -5.896], [-15.673, 0.012, -5.867], [-13.713, 1.368, -5.876], [-9.782, 1.371, -5.861], [-5.915, 1.378, -5.882], [-1.946, 1.41, -5.894], [-17.646, 1.414, -5.904], [-9.802, 2.772, -3.921], [-5.881, 2.772, -3.921], [-1.96, 2.772, -3.921], [-17.643, 2.772, -3.921], [-13.722, 2.772, -3.921], [-11.762, 4.158, -3.921], [-7.841, 4.158, -3.921], [-3.921, 4.158, -3.921], [0.0, 4.158, -3.921], [-15.682, 4.158, -3.921], [-7.841, 0.0, -1.96], [-3.921, 0.0, -1.96], [0.0, 0.0, -1.96], [-15.682, 0.0, -1.96], [-11.762, 0.0, -1.96], [-9.802, 1.386, -1.96], [-5.881, 1.386, -1.96], [-1.96, 1.386, -1.96], [-17.643, 1.386, -1.96], [-13.722, 1.386, -1.96], [-5.881, 2.772, 0.0], [-1.96, 2.772, 0.0], [-17.643, 2.772, 0.0], [-13.722, 2.772, 0.0], [-9.802, 2.772, 0.0], [-7.841, 4.158, 0.0], [-3.921, 4.158, 0.0], [0.0, 4.158, 0.0], [-15.682, 4.158, 0.0], [-11.762, 4.158, 0.0], [-3.921, 0.0, 1.96], [0.0, 0.0, 1.96], [-15.682, 0.0, 1.96], [-11.762, 0.0, 1.96], [-7.841, 0.0, 1.96], [-5.881, 1.386, 1.96], [-1.96, 1.386, 1.96], [-17.643, 1.386, 1.96], [-13.722, 1.386, 1.96], [-9.802, 1.386, 1.96], [-1.96, 2.772, 3.921], [-17.643, 2.772, 3.921], [-13.722, 2.772, 3.921], [-9.802, 2.772, 3.921], [-5.881, 2.772, 3.921], [-3.921, 4.158, 3.921], [0.0, 4.158, 3.921], [-15.682, 4.158, 3.921], [-11.762, 4.158, 3.921], [-7.841, 4.158, 3.921], [0.037, 0.048, 5.874], [-15.743, 0.036, 5.864], [-11.828, 0.036, 5.837], [-7.821, -0.062, 5.91], [-3.834, 0.026, 5.795], [-1.884, 1.453, 5.976], [-17.657, 1.456, 5.956], [-13.816, 1.446, 6.017], [-9.803, 1.326, 5.813], [-5.842, 1.342, 5.858], [-11.772, 3.827, 7.476], [-3.648, 4.061, 7.603], [-7.234, 4.02, 7.776], [-19.503, 4.345, 7.89], [-15.826, 4.342, 7.879], [-17.672, 2.818, 8.02], [-13.891, 2.897, 8.104], [-1.688, 2.801, 8.084], [-4.81, 0.259, 8.745], [-9.38, 1.611, 8.135], [-5.33, 2.524, 8.177], [-11.455, 0.52, 8.78], [-7.091, 0.897, 8.189], [-10.364, 3.794, 9.375], [-8.269, 2.999, 9.713], [-2.115, 5.682, 9.81], [-16.698, 5.359, 9.922], [-13.998, 5.551, 10.188], [-19.056, 5.284, 10.182], [-7.761, 5.58, 10.423], [-14.24, 2.725, 10.526], [-1.406, 2.752, 10.5], [-17.734, 2.38, 10.523], [-4.924, 5.499, 11.02], [-5.033, 2.791, 10.748], [-11.302, 5.585, 11.117], [-11.436, 2.68, 11.095], [-15.799, 1.264, 11.618], [-9.445, 4.136, 11.862], [-2.918, 4.107, 11.713], [-9.388, 1.416, 11.786], [-15.926, 4.04, 11.767], [-2.904, 1.363, 11.828], [-0.054, 1.337, 11.881], [-13.1, 4.149, 12.161], [-0.101, 4.108, 12.176], [-13.09, 1.368, 12.257], [-6.681, 4.119, 12.208], [-6.628, 1.406, 12.304], [-17.651, 5.477, 13.352], [-17.631, 2.715, 13.324], [-4.571, 2.755, 13.472], [-4.586, 5.52, 13.56], [-11.06, 5.526, 13.615], [-11.068, 2.772, 13.602], [-1.839, 5.488, 13.803], [-1.838, 2.737, 13.875], [-8.389, 2.751, 13.942], [-14.917, 5.476, 13.857], [-8.393, 5.533, 13.923], [-14.9, 2.714, 13.902], [-19.413, 1.342, 14.923], [-19.401, 4.112, 14.985], [-12.9, 4.126, 15.044], [-12.884, 1.353, 15.085], [-6.364, 4.133, 15.038], [-6.357, 1.374, 15.074], [-10.12, 4.137, 15.644], [-3.575, 4.122, 15.542], [-16.677, 4.111, 15.464], [-10.118, 1.366, 15.638], [-3.58, 1.365, 15.544], [-16.685, 1.33, 15.458], [-8.062, 2.756, 16.754], [-1.514, 2.738, 16.666], [-14.641, 2.733, 16.691], [-8.06, 5.528, 16.749], [-1.52, 5.511, 16.647], [-14.642, 5.505, 16.687], [-11.9, 2.742, 17.226], [-5.354, 2.751, 17.186], [-18.424, 2.725, 17.122], [-11.901, 5.516, 17.23], [-5.352, 5.521, 17.188], [-18.416, 5.502, 17.132], [-9.863, 4.134, 18.397], [-3.3, 4.135, 18.308], [-16.4, 4.114, 18.303], [-9.868, 1.362, 18.395], [-3.307, 1.36, 18.31], [-16.389, 1.345, 18.304], [-7.101, 4.139, 18.857], [-0.545, 4.124, 18.775], [-13.656, 4.125, 18.827], [-7.098, 1.369, 18.853], [-0.547, 1.347, 18.775], [-13.647, 1.35, 18.836], [-5.04, 2.756, 19.964], [-18.124, 2.73, 19.95], [-11.625, 2.738, 19.992], [-5.05, 5.528, 19.958], [-18.117, 5.509, 19.958], [-11.617, 5.512, 19.997], [-8.866, 2.754, 20.508], [-2.336, 2.744, 20.412], [-15.426, 2.729, 20.458], [-8.856, 5.528, 20.503], [-2.34, 5.518, 20.424], [-15.431, 5.502, 20.451], [-6.8, 4.136, 21.64], [-0.284, 4.124, 21.556], [-13.396, 4.111, 21.624], [-6.799, 1.381, 21.636], [-0.29, 1.356, 21.558], [-13.39, 1.342, 21.631]]}}, {"contact_face": "(001)", "contact_strains_percent": [1.9, -3.9], "area_angstrom2": 108.7, "formula": "Ge65Ir55Si67W36", "electron_barrier_eV": 0.8, "hole_barrier_eV": 0.23, "interface_energy_J_per_m2": 0.61, "rough_electron_barriers_at_the_semiconductors_upper_and_lower_faces_from_the_field_in_its_middle_eV": [0.89, 0.72], "depth_of_the_deepest_atom_whose_bonding_differs_from_the_bulks_angstrom": 5.8, "k_mesh": [4, 2, 1], "largest_force_eV_per_angstrom": 0.342, "relaxation_settled": false, "thickest_mixed_layer_angstrom": 3.2, "contact_atoms": 91, "contact_atoms_over_3.6_angstrom_from_the_semiconductors": 37, "structure_from_the_learned_potential": {"lattice_angstrom": [[-7.841, 5.545, 0.0], [-3.921, -11.089, 0.0], [4.733, 3.091, 36.755]], "species": ["W", "W", "W", "W", "W", "W", "W", "W", "W", "Ir", "Ir", "Ir", "Ir", "Ir", "Ir", "Ir", "Ir", "Ir", "Ir", "Ir", "Ir", "Ge", "Ir", "Ge", "Ir", "Ir", "Si", "Si", "Ir", "Si", "Si", "Si", "Si", "Ge", "Ge", "Ge", "Ir", "Ge", "Ir", "Si", "Ge", "Si", "Ge", "Ge", "Si", "Ge", "Si", "Ge", "Si", "Ge", "Ge", "Si", "Si", "Si", "Si", "Ge", "Si", "Ge", "Si", "Si", "Si", "Si", "Si", "Ge", "Ge", "Ge", "Ge", "Ge", "Si", "Si", "Si", "Si", "Si", "Ge", "Ge", "Ge", "Ge", "Ge", "Si", "Si", "Si", "Si", "Si", "Ge", "Ge", "Ge", "Ge", "Ge", "Si", "Si", "Si", "Si", "Si", "Ge", "Ge", "Ge", "Ge", "Ge", "Si", "Si", "Si", "Si", "Si", "Ge", "Ge", "Ge", "Ge", "Ge", "Si", "Si", "Si", "Si", "Si", "Ge", "Ge", "Ge", "Ge", "Ge", "Si", "Si", "Si", "Si", "Si", "Ge", "Ge", "Ge", "Ge", "Ge", "Si", "Ge", "Ge", "Ge", "Ge", "Si", "Si", "Si", "Si", "Ge", "Si", "Ge", "Si", "Si", "Ir", "Ge", "Si", "Ir", "Ge", "Ge", "Ir", "Si", "Ge", "Si", "Ge", "Ir", "Ge", "Ge", "Ge", "Ir", "Ge", "Si", "Ir", "Ir", "Si", "Ir", "Si", "Ir", "Ir", "Si", "Si", "Ir", "Ir", "Ir", "Ir", "Ir", "Ir", "Ir", "Ir", "Ir", "W", "W", "W", "W", "W", "W", "W", "W", "W", "W", "W", "W", "W", "W", "W", "W", "W", "W", "Ir", "Ir", "Ir", "Ir", "Ir", "Ir", "Ir", "Ir", "Ir", "Ir", "Ir", "Ir", "Ir", "Ir", "Ir", "Ir", "Ir", "Ir", "W", "W", "W", "W", "W", "W", "W", "W", "W"], "cartesian_positions_angstrom": [[-5.724, 2.858, -15.045], [-4.42, -8.819, -15.013], [-10.969, -5.749, -14.998], [-4.384, 0.413, -14.996], [-8.316, -1.514, -14.977], [-7.003, -3.953, -14.976], [-5.701, -6.384, -14.967], [-3.029, -2.066, -14.963], [-1.76, -4.552, -14.954], [-5.607, -1.758, -14.356], [-6.988, 0.707, -14.301], [-4.325, -4.233, -14.26], [-7.103, -8.533, -14.26], [-3.048, -6.729, -14.235], [-8.319, 3.211, -14.168], [-9.648, -3.646, -14.109], [-8.397, -6.099, -14.131], [-1.819, 0.121, -14.076], [-7.425, -2.62, -12.606], [-5.163, -7.674, -12.59], [-6.244, -5.132, -12.528], [-3.772, -9.749, -12.512], [-8.803, -0.315, -12.401], [-6.418, 4.09, -12.382], [-5.234, 1.794, -12.361], [-2.443, -3.418, -12.3], [-6.269, -0.532, -12.35], [-7.797, 1.797, -12.316], [-3.903, -0.822, -12.272], [-4.959, -3.032, -12.213], [-8.535, -4.649, -12.182], [-2.78, 1.4, -12.103], [-7.62, -7.297, -12.1], [-3.523, -5.793, -11.967], [-1.451, -1.243, -11.853], [-9.118, -2.249, -10.913], [-11.589, -5.626, -10.45], [-5.687, -7.112, -10.266], [-7.725, -5.674, -10.164], [-7.993, 0.105, -9.959], [-5.686, -4.104, -9.982], [-3.959, -0.202, -9.912], [-5.816, 1.302, -9.886], [-2.007, -3.929, -9.793], [-9.846, -4.282, -9.724], [-1.871, 1.08, -9.727], [-3.785, -5.524, -9.53], [-7.804, 4.32, -8.182], [-7.776, -4.417, -8.24], [-7.885, -1.312, -7.915], [-7.877, -7.075, -7.984], [-5.955, -2.778, -7.865], [-5.847, -8.398, -7.869], [-5.982, 2.75, -7.957], [-9.722, -2.909, -7.755], [-3.937, -1.426, -7.861], [-1.897, -2.63, -7.827], [-3.849, -7.032, -7.689], [-3.955, -0.006, -5.912], [-7.84, -5.581, -5.964], [0.001, -0.083, -5.987], [-3.873, -5.52, -5.847], [-7.844, 0.025, -5.896], [-5.859, -4.165, -5.856], [-5.893, 1.416, -5.924], [-1.926, -4.104, -5.91], [-1.95, 1.33, -5.869], [-9.829, -4.229, -5.778], [-5.881, -8.317, -3.921], [-5.881, -2.772, -3.921], [-9.802, -2.772, -3.921], [-1.96, -2.772, -3.921], [-5.881, 2.772, -3.921], [-3.921, -1.386, -3.921], [-7.841, -6.931, -3.921], [-7.841, 4.158, -3.921], [-3.921, -6.931, -3.921], [-7.841, -1.386, -3.921], [-3.921, -5.545, -1.96], [-3.921, 0.0, -1.96], [-7.841, 0.0, -1.96], [-11.762, -5.545, -1.96], [-7.841, -5.545, -1.96], [-1.96, 1.386, -1.96], [-5.881, -4.158, -1.96], [-9.802, -4.158, -1.96], [-1.96, -4.158, -1.96], [-5.881, 1.386, -1.96], [-1.96, -2.772, 0.0], [-5.881, -8.317, 0.0], [-5.881, 2.772, 0.0], [-9.802, -2.772, 0.0], [-5.881, -2.772, 0.0], [-3.921, -6.931, 0.0], [-3.921, -1.386, 0.0], [-7.841, -1.386, 0.0], [-7.841, 4.158, 0.0], [-7.841, -6.931, 0.0], [-11.762, -5.545, 1.96], [-3.921, -5.545, 1.96], [-7.841, -5.545, 1.96], [-7.841, 0.0, 1.96], [-3.921, 0.0, 1.96], [-1.96, -4.158, 1.96], [-1.96, 1.386, 1.96], [-5.881, 1.386, 1.96], [-9.802, -4.158, 1.96], [-5.881, -4.158, 1.96], [-9.802, -2.772, 3.921], [-1.96, -2.772, 3.921], [-5.881, -2.772, 3.921], [-5.881, 2.772, 3.921], [-5.881, -8.317, 3.921], [-7.841, 4.158, 3.921], [-3.921, -6.931, 3.921], [-7.841, -6.931, 3.921], [-7.841, -1.386, 3.921], [-3.921, -1.386, 3.921], [-7.81, 0.109, 5.994], [-0.025, -0.004, 5.898], [-3.994, 0.11, 5.744], [-7.796, -5.621, 5.949], [-3.926, -5.643, 5.884], [-9.769, -4.266, 5.877], [-2.0, -4.207, 5.756], [-5.839, -4.197, 5.994], [-5.905, 1.508, 5.864], [-1.995, 1.388, 5.929], [-2.09, -2.634, 7.519], [-3.929, -7.268, 7.66], [-4.035, -1.227, 7.659], [-7.899, 4.126, 7.851], [-7.893, -6.987, 7.943], [-5.933, 2.694, 7.977], [-5.989, -8.455, 8.03], [-5.702, -2.888, 8.121], [-9.981, -3.275, 8.04], [-7.949, -2.184, 8.461], [-7.701, 0.135, 8.447], [-1.898, -4.348, 9.133], [-3.624, -5.912, 9.507], [-4.715, -0.18, 9.719], [-6.364, 1.385, 9.86], [-5.639, -4.81, 10.048], [-8.008, -5.691, 10.022], [-9.169, -3.649, 10.248], [-0.686, -0.642, 10.254], [-5.716, -9.47, 10.353], [-4.969, -2.42, 10.566], [-2.438, -2.612, 10.638], [-2.956, -7.471, 11.178], [-7.262, -2.477, 11.051], [-5.787, 3.566, 11.044], [-3.146, -0.387, 11.47], [-7.694, -0.036, 11.572], [-10.143, -4.643, 12.233], [-4.602, -5.144, 12.392], [-5.063, -8.053, 12.384], [-7.2, -6.77, 12.334], [-8.853, 2.199, 12.657], [-7.663, -4.26, 12.687], [-7.57, 4.462, 12.624], [-4.316, 1.148, 12.646], [-3.382, -3.021, 12.797], [-5.124, -1.43, 12.78], [-6.448, 1.873, 12.723], [-2.087, -5.639, 12.807], [-5.154, -10.339, 12.871], [-8.835, -2.194, 13.147], [-10.821, -3.289, 14.335], [-8.108, -8.194, 14.281], [-6.824, -1.439, 14.463], [-5.551, -3.907, 14.47], [-4.249, -6.416, 14.497], [-9.452, -5.747, 14.458], [-2.943, 0.355, 14.475], [-1.595, -2.045, 14.59], [-8.152, 0.978, 14.64], [-6.79, 3.184, 15.191], [-2.936, -4.254, 15.246], [-5.519, -8.55, 15.22], [-6.888, -6.04, 15.208], [-5.552, 0.727, 15.222], [-4.17, -11.046, 15.275], [-4.192, -1.831, 15.306], [-8.157, -3.612, 15.297], [-9.516, -1.132, 15.355], [-2.264, -0.825, 16.943], [-4.892, -5.135, 16.879], [-8.799, 2.247, 16.911], [-3.609, -7.618, 16.932], [-7.487, -0.236, 16.951], [-3.584, 1.622, 16.848], [-10.113, -4.518, 16.885], [-6.198, -2.672, 16.905], [-8.812, -6.998, 16.861], [-4.886, -9.768, 17.639], [-3.578, -2.993, 17.666], [-7.484, 4.396, 17.647], [-2.278, -5.454, 17.682], [-6.177, 1.931, 17.625], [-6.206, -7.308, 17.601], [-8.816, -2.382, 17.684], [-4.877, -0.526, 17.655], [-7.502, -4.842, 17.624], [-2.916, 0.392, 19.367], [-5.555, -3.9, 19.368], [-1.61, -2.07, 19.376], [-4.253, -6.371, 19.36], [-8.146, 1.013, 19.379], [-8.148, -8.233, 19.36], [-10.776, -3.302, 19.381], [-6.847, -1.454, 19.38], [-9.457, -5.766, 19.364], [-4.209, -11.024, 20.102], [-2.935, -4.207, 20.115], [-6.824, 3.149, 20.129], [-9.48, -1.14, 20.119], [-5.52, 0.693, 20.122], [-5.543, -8.538, 20.067], [-8.171, -3.602, 20.112], [-4.233, -1.751, 20.142], [-6.874, -6.063, 20.088]]}, "structure_relaxed_in_r2scan": {"lattice_angstrom": [[-7.841, 5.545, 0.0], [-3.921, -11.089, 0.0], [4.783, 2.601, 36.715]], "species": ["W", "W", "W", "W", "W", "W", "W", "W", "W", "Ir", "Ir", "Ir", "Ir", "Ir", "Ir", "Ir", "Ir", "Ir", "Ir", "Ir", "Ir", "Ge", "Ir", "Ge", "Ir", "Ir", "Si", "Si", "Ir", "Si", "Si", "Si", "Si", "Ge", "Ge", "Ge", "Ir", "Ge", "Ir", "Si", "Ge", "Si", "Ge", "Ge", "Si", "Ge", "Si", "Ge", "Si", "Ge", "Ge", "Si", "Si", "Si", "Si", "Ge", "Si", "Ge", "Si", "Si", "Si", "Si", "Si", "Ge", "Ge", "Ge", "Ge", "Ge", "Si", "Si", "Si", "Si", "Si", "Ge", "Ge", "Ge", "Ge", "Ge", "Si", "Si", "Si", "Si", "Si", "Ge", "Ge", "Ge", "Ge", "Ge", "Si", "Si", "Si", "Si", "Si", "Ge", "Ge", "Ge", "Ge", "Ge", "Si", "Si", "Si", "Si", "Si", "Ge", "Ge", "Ge", "Ge", "Ge", "Si", "Si", "Si", "Si", "Si", "Ge", "Ge", "Ge", "Ge", "Ge", "Si", "Si", "Si", "Si", "Si", "Ge", "Ge", "Ge", "Ge", "Ge", "Si", "Ge", "Ge", "Ge", "Ge", "Si", "Si", "Si", "Si", "Ge", "Si", "Ge", "Si", "Si", "Ir", "Ge", "Si", "Ir", "Ge", "Ge", "Ir", "Si", "Ge", "Si", "Ge", "Ir", "Ge", "Ge", "Ge", "Ir", "Ge", "Si", "Ir", "Ir", "Si", "Ir", "Si", "Ir", "Ir", "Si", "Si", "Ir", "Ir", "Ir", "Ir", "Ir", "Ir", "Ir", "Ir", "Ir", "W", "W", "W", "W", "W", "W", "W", "W", "W", "W", "W", "W", "W", "W", "W", "W", "W", "W", "Ir", "Ir", "Ir", "Ir", "Ir", "Ir", "Ir", "Ir", "Ir", "Ir", "Ir", "Ir", "Ir", "Ir", "Ir", "Ir", "Ir", "Ir", "W", "W", "W", "W", "W", "W", "W", "W", "W"], "cartesian_positions_angstrom": [[-5.811, 2.771, -14.995], [-4.519, -8.9, -14.964], [-11.044, -5.843, -14.948], [-4.481, 0.316, -14.959], [-8.394, -1.595, -14.904], [-7.097, -4.028, -14.913], [-5.784, -6.474, -14.882], [-3.118, -2.167, -14.931], [-1.849, -4.64, -14.897], [-5.707, -1.842, -14.267], [-7.063, 0.617, -14.236], [-4.43, -4.315, -14.175], [-7.183, -8.612, -14.245], [-3.155, -6.812, -14.127], [-8.401, 3.128, -14.134], [-9.748, -3.72, -14.021], [-8.455, -6.189, -14.078], [-1.892, 0.021, -14.079], [-7.522, -2.741, -12.518], [-5.326, -7.896, -12.398], [-6.322, -5.274, -12.466], [-3.896, -9.932, -12.47], [-8.848, -0.392, -12.291], [-6.525, 4.047, -12.355], [-5.35, 1.763, -12.302], [-2.49, -3.476, -12.273], [-6.385, -0.632, -12.219], [-7.864, 1.749, -12.285], [-3.979, -0.869, -12.204], [-5.069, -3.055, -12.111], [-8.617, -4.782, -12.138], [-2.934, 1.296, -12.188], [-7.746, -7.38, -11.988], [-3.71, -5.716, -11.927], [-1.545, -1.315, -11.763], [-9.903, -2.515, -11.562], [-11.711, -5.7, -10.36], [-5.708, -6.966, -10.18], [-7.778, -5.624, -10.091], [-7.991, 0.029, -9.95], [-5.758, -4.018, -9.936], [-3.955, -0.088, -9.928], [-5.888, 1.314, -9.843], [-1.991, -3.964, -9.802], [-9.935, -4.332, -9.78], [-1.803, 1.075, -9.539], [-3.828, -5.442, -9.474], [-7.799, 4.291, -8.096], [-7.847, -4.356, -8.189], [-7.909, -1.308, -7.929], [-7.9, -7.042, -7.944], [-5.933, -2.715, -7.85], [-5.86, -8.343, -7.778], [-5.981, 2.755, -7.916], [-9.769, -2.875, -7.813], [-3.88, -1.377, -7.876], [-1.885, -2.66, -7.817], [-3.871, -6.994, -7.672], [-3.937, -0.003, -5.904], [-7.844, -5.559, -5.924], [-0.002, -0.07, -5.955], [-3.871, -5.505, -5.821], [-7.834, 0.017, -5.903], [-5.858, -4.162, -5.869], [-5.877, 1.404, -5.917], [-1.924, -4.118, -5.904], [-1.95, 1.329, -5.838], [-9.841, -4.2, -5.807], [-5.881, -8.317, -3.921], [-5.881, -2.772, -3.921], [-9.802, -2.772, -3.921], [-1.96, -2.772, -3.921], [-5.881, 2.772, -3.921], [-3.921, -1.386, -3.921], [-7.841, -6.931, -3.921], [-7.841, 4.158, -3.921], [-3.921, -6.931, -3.921], [-7.841, -1.386, -3.921], [-3.921, -5.545, -1.96], [-3.921, 0.0, -1.96], [-7.841, 0.0, -1.96], [-11.762, -5.545, -1.96], [-7.841, -5.545, -1.96], [-1.96, 1.386, -1.96], [-5.881, -4.158, -1.96], [-9.802, -4.158, -1.96], [-1.96, -4.158, -1.96], [-5.881, 1.386, -1.96], [-1.96, -2.772, 0.0], [-5.881, -8.317, 0.0], [-5.881, 2.772, 0.0], [-9.802, -2.772, 0.0], [-5.881, -2.772, 0.0], [-3.921, -6.931, 0.0], [-3.921, -1.386, 0.0], [-7.841, -1.386, 0.0], [-7.841, 4.158, 0.0], [-7.841, -6.931, 0.0], [-11.762, -5.545, 1.96], [-3.921, -5.545, 1.96], [-7.841, -5.545, 1.96], [-7.841, 0.0, 1.96], [-3.921, 0.0, 1.96], [-1.96, -4.158, 1.96], [-1.96, 1.386, 1.96], [-5.881, 1.386, 1.96], [-9.802, -4.158, 1.96], [-5.881, -4.158, 1.96], [-9.802, -2.772, 3.921], [-1.96, -2.772, 3.921], [-5.881, -2.772, 3.921], [-5.881, 2.772, 3.921], [-5.881, -8.317, 3.921], [-7.841, 4.158, 3.921], [-3.921, -6.931, 3.921], [-7.841, -6.931, 3.921], [-7.841, -1.386, 3.921], [-3.921, -1.386, 3.921], [-7.813, 0.134, 5.953], [0.0, -0.014, 5.895], [-3.976, 0.068, 5.813], [-7.856, -5.645, 5.96], [-3.911, -5.599, 5.844], [-9.78, -4.225, 5.923], [-1.999, -4.166, 5.777], [-5.903, -4.26, 5.822], [-5.862, 1.515, 5.893], [-1.974, 1.376, 5.921], [-2.099, -2.679, 7.611], [-3.872, -7.152, 7.667], [-4.075, -1.308, 7.74], [-7.876, 4.069, 7.794], [-7.877, -6.922, 8.07], [-5.898, 2.677, 8.029], [-5.933, -8.358, 7.956], [-5.803, -2.974, 7.806], [-9.966, -3.223, 8.112], [-7.929, -2.23, 8.631], [-7.72, 0.077, 8.396], [-1.788, -4.274, 9.31], [-3.58, -5.824, 9.56], [-4.548, -0.119, 9.794], [-6.359, 1.252, 9.851], [-5.422, -4.404, 9.678], [-7.643, -5.3, 9.999], [-9.205, -3.613, 10.492], [-0.4, -0.31, 9.975], [-5.608, -9.312, 10.187], [-4.788, -2.269, 10.781], [-2.282, -2.629, 10.992], [-3.309, -7.573, 11.171], [-7.079, -2.619, 11.206], [-5.833, 3.259, 11.154], [-2.674, -0.314, 11.272], [-7.709, -0.304, 11.6], [-10.293, -5.035, 12.224], [-4.806, -5.588, 12.448], [-5.512, -8.163, 12.388], [-7.688, -7.054, 12.276], [-8.932, 1.68, 12.692], [-7.556, -4.583, 12.612], [-7.964, 4.058, 12.221], [-4.342, 0.652, 12.632], [-3.5, -3.523, 12.891], [-5.067, -1.673, 13.027], [-6.477, 1.527, 12.729], [-2.191, -6.053, 12.887], [-5.095, -10.432, 13.008], [-9.145, -2.743, 12.974], [-10.855, -3.86, 14.428], [-8.15, -8.776, 14.361], [-6.941, -2.07, 14.464], [-5.593, -4.461, 14.556], [-4.25, -6.95, 14.552], [-9.49, -6.309, 14.276], [-2.963, -0.211, 14.46], [-1.63, -2.584, 14.611], [-8.147, 0.451, 14.63], [-6.806, 2.65, 15.265], [-2.967, -4.79, 15.302], [-5.574, -9.09, 15.262], [-6.899, -6.634, 15.228], [-5.604, 0.132, 15.218], [-4.219, -11.594, 15.276], [-4.214, -2.395, 15.361], [-8.233, -4.189, 15.291], [-9.542, -1.651, 15.323], [-2.292, -1.386, 16.992], [-4.92, -5.712, 16.899], [-8.825, 1.686, 16.92], [-3.614, -8.19, 16.936], [-7.521, -0.789, 16.954], [-3.622, 1.054, 16.851], [-10.175, -5.092, 16.882], [-6.238, -3.238, 16.929], [-8.813, -7.572, 16.902], [-4.933, -10.328, 17.656], [-3.606, -3.558, 17.692], [-7.523, 3.834, 17.674], [-2.307, -6.022, 17.692], [-6.212, 1.372, 17.636], [-6.237, -7.875, 17.631], [-8.846, -2.953, 17.671], [-4.92, -1.086, 17.68], [-7.547, -5.41, 17.628], [-2.949, -0.176, 19.395], [-5.6, -4.47, 19.373], [-1.639, -2.637, 19.409], [-4.288, -6.943, 19.374], [-8.178, 0.45, 19.395], [-8.184, -8.804, 19.374], [-10.807, -3.875, 19.375], [-6.887, -2.012, 19.398], [-9.49, -6.34, 19.384], [-4.239, -11.59, 20.125], [-2.964, -4.777, 20.112], [-6.862, 2.582, 20.17], [-9.511, -1.705, 20.115], [-5.548, 0.133, 20.135], [-5.578, -9.107, 20.095], [-8.204, -4.171, 20.105], [-4.273, -2.316, 20.157], [-6.908, -6.631, 20.105]]}}, {"contact_face": "(101)", "contact_strains_percent": [1.3, -5.6], "area_angstrom2": 87.0, "formula": "Ge52Ir50Si54W40", "electron_barrier_eV": 0.69, "hole_barrier_eV": 0.34, "interface_energy_J_per_m2": 0.52, "k_mesh": [4, 2, 1], "largest_force_eV_per_angstrom": 0.073, "relaxation_settled": true, "thickest_mixed_layer_angstrom": 0.0, "contact_atoms": 90, "contact_atoms_over_3.6_angstrom_from_the_semiconductors": 55, "structure_from_the_learned_potential": {"lattice_angstrom": [[3.921, 5.545, 0.0], [-11.762, 5.545, 0.0], [-4.762, 3.314, 40.375]], "species": ["W", "W", "W", "W", "W", "W", "W", "W", "W", "W", "Ir", "Ir", "Ir", "Ir", "Ir", "Ir", "Ir", "Ir", "Ir", "Ir", "Si", "Si", "Si", "Si", "Ge", "Si", "Ge", "Ge", "Ge", "Si", "Ge", "Ge", "Si", "Ge", "Ge", "Si", "Si", "Si", "Ge", "Si", "Ge", "Si", "Si", "Ge", "Ge", "Si", "Si", "Si", "Si", "Ge", "Ge", "Ge", "Ge", "Si", "Si", "Si", "Si", "Ge", "Ge", "Ge", "Ge", "Si", "Si", "Si", "Si", "Ge", "Ge", "Ge", "Ge", "Si", "Si", "Si", "Si", "Ge", "Ge", "Ge", "Ge", "Si", "Si", "Si", "Si", "Ge", "Ge", "Ge", "Ge", "Si", "Si", "Si", "Si", "Ge", "Ge", "Ge", "Ge", "Si", "Si", "Si", "Si", "Ge", "Ge", "Ge", "Ge", "Ge", "Si", "Ge", "Ge", "Si", "Ge", "Si", "Si", "Si", "Ge", "Ge", "Si", "Si", "Si", "Ge", "Ge", "Ge", "Ge", "Si", "Si", "Ge", "Si", "Ge", "Si", "Si", "Ir", "Ir", "Ir", "Ir", "Ir", "Ir", "Ir", "Ir", "Ir", "Ir", "W", "W", "W", "W", "W", "W", "W", "W", "W", "W", "Ir", "Ir", "Ir", "Ir", "Ir", "Ir", "Ir", "Ir", "Ir", "Ir", "W", "W", "W", "W", "W", "W", "W", "W", "W", "W", "Ir", "Ir", "Ir", "Ir", "Ir", "Ir", "Ir", "Ir", "Ir", "Ir", "W", "W", "W", "W", "W", "W", "W", "W", "W", "W", "Ir", "Ir", "Ir", "Ir", "Ir", "Ir", "Ir", "Ir", "Ir", "Ir"], "cartesian_positions_angstrom": [[3.164, 5.13, -15.428], [-7.064, 8.429, -15.421], [-5.467, 6.21, -15.384], [-2.333, 1.808, -15.376], [-3.926, 4.003, -15.336], [-9.412, 7.128, -15.078], [-7.79, 4.936, -15.006], [-0.714, 6.065, -14.961], [-2.338, 8.246, -14.957], [0.832, 3.827, -14.957], [-4.895, 8.349, -13.823], [-10.269, 5.005, -13.747], [-0.061, 1.696, -13.625], [-1.688, 3.943, -13.605], [-3.311, 6.145, -13.584], [-8.705, 9.001, -13.357], [-7.237, 6.786, -13.288], [1.594, 5.725, -13.252], [-5.623, 4.558, -13.151], [-3.956, 2.371, -13.134], [-9.505, 6.936, -12.394], [-0.616, 5.673, -12.303], [-2.263, 7.877, -12.198], [-5.191, 6.774, -12.132], [-8.009, 4.539, -12.132], [-1.794, 2.178, -12.003], [0.871, 3.537, -11.938], [-7.98, 10.764, -11.918], [-3.531, 4.416, -11.753], [-0.127, 5.742, -9.912], [-9.718, 6.892, -9.871], [-5.782, 6.694, -9.8], [-7.838, 5.409, -9.816], [-2.061, 7.136, -9.769], [-1.992, 1.488, -9.712], [-0.006, 0.162, -9.627], [-3.749, 5.458, -9.59], [-5.862, 8.246, -7.928], [-0.013, 4.228, -7.971], [-9.804, 8.366, -7.967], [-7.807, 9.659, -7.867], [-1.982, 8.377, -7.766], [-1.926, 2.802, -7.759], [-7.874, 4.138, -7.805], [-3.884, 4.108, -7.68], [-7.881, 5.568, -5.879], [-3.926, 5.583, -5.827], [0.033, -0.026, -5.896], [0.02, 5.529, -5.921], [-5.902, 6.935, -5.9], [-1.941, 6.921, -5.868], [-9.819, 6.984, -5.943], [-1.924, 1.354, -5.86], [-5.881, 8.317, -3.921], [-5.881, 2.772, -3.921], [1.96, 2.772, -3.921], [-1.96, 2.772, -3.921], [-7.841, 4.158, -3.921], [-3.921, 4.158, -3.921], [-7.841, 9.703, -3.921], [0.0, 4.158, -3.921], [-7.841, 5.545, -1.96], [-3.921, 5.545, -1.96], [0.0, 0.0, -1.96], [0.0, 5.545, -1.96], [-5.881, 6.931, -1.96], [-1.96, 6.931, -1.96], [-9.802, 6.931, -1.96], [-1.96, 1.386, -1.96], [-5.881, 8.317, 0.0], [-5.881, 2.772, 0.0], [1.96, 2.772, 0.0], [-1.96, 2.772, 0.0], [-7.841, 4.158, 0.0], [-3.921, 4.158, 0.0], [-7.841, 9.703, 0.0], [0.0, 4.158, 0.0], [-7.841, 5.545, 1.96], [-3.921, 5.545, 1.96], [0.0, 0.0, 1.96], [0.0, 5.545, 1.96], [-5.881, 6.931, 1.96], [-1.96, 6.931, 1.96], [-9.802, 6.931, 1.96], [-1.96, 1.386, 1.96], [-5.881, 8.317, 3.921], [-5.881, 2.772, 3.921], [1.96, 2.772, 3.921], [-1.96, 2.772, 3.921], [-7.841, 4.158, 3.921], [-3.921, 4.158, 3.921], [-7.841, 9.703, 3.921], [0.0, 4.158, 3.921], [-7.883, 5.583, 5.843], [-3.92, 5.551, 5.872], [0.005, -0.031, 5.918], [0.019, 5.533, 5.906], [-5.895, 6.926, 5.903], [-1.941, 6.903, 5.844], [-9.841, 6.968, 5.914], [-1.936, 1.378, 5.898], [-7.869, 4.097, 7.7], [-5.886, 2.828, 7.715], [-3.875, 4.117, 7.792], [-7.85, 9.651, 7.902], [1.912, 2.81, 7.909], [-0.037, 4.231, 7.939], [-1.924, 2.761, 7.874], [-5.886, 8.256, 7.92], [-7.805, 5.444, 9.618], [-2.096, 7.122, 9.688], [-9.772, 6.773, 9.693], [-3.815, 5.478, 9.739], [-7.877, 11.081, 9.818], [-0.106, 5.773, 9.852], [-5.807, 6.788, 9.86], [-1.932, 1.481, 9.899], [0.792, 3.642, 11.647], [-7.982, 4.62, 11.841], [-2.283, 8.007, 11.972], [-9.512, 6.95, 12.056], [-3.58, 4.673, 12.067], [-0.615, 5.796, 12.159], [-7.736, 10.442, 12.177], [-5.483, 7.046, 12.307], [-1.78, 2.314, 12.242], [-4.059, 2.374, 13.147], [-5.784, 4.545, 13.146], [1.533, 5.701, 13.296], [-7.489, 6.652, 13.314], [-9.091, 8.83, 13.357], [0.28, 1.675, 13.458], [-4.112, 8.467, 13.598], [-2.43, 6.298, 13.666], [-9.705, 5.144, 13.704], [-0.85, 4.084, 13.753], [-6.676, 8.544, 14.886], [-5.07, 6.361, 14.938], [-3.468, 4.2, 14.954], [3.564, 5.199, 15.05], [-1.95, 1.992, 15.066], [-5.795, 2.882, 15.345], [-0.295, 6.217, 15.376], [-7.408, 5.046, 15.393], [1.223, 3.932, 15.456], [-9.01, 7.244, 15.469], [0.324, 1.745, 16.581], [-1.205, 4.01, 16.585], [-2.756, 6.226, 16.529], [-4.353, 8.404, 16.505], [-9.858, 5.054, 16.569], [1.944, 5.922, 17.129], [-3.534, 2.631, 17.121], [-5.09, 4.84, 17.092], [-6.682, 7.037, 17.079], [-8.249, 9.23, 17.141], [-0.508, 5.954, 18.256], [-2.086, 8.172, 18.239], [-7.573, 4.823, 18.251], [-9.145, 7.022, 18.281], [1.054, 3.71, 18.277], [-1.288, 2.444, 18.77], [-2.85, 4.679, 18.755], [-4.416, 6.89, 18.741], [-5.984, 9.087, 18.77], [-11.479, 5.759, 18.775], [1.752, 5.763, 19.937], [-3.736, 2.451, 19.922], [-5.305, 4.669, 19.917], [-6.874, 6.873, 19.928], [-8.44, 9.085, 19.949], [-0.571, 4.41, 20.43], [-2.139, 6.638, 20.426], [-3.706, 8.847, 20.445], [-9.196, 5.508, 20.46], [0.997, 2.179, 20.452], [-3.025, 4.417, 21.594], [-4.6, 6.633, 21.609], [-6.164, 8.836, 21.635], [-7.729, 11.048, 21.626], [-1.456, 2.186, 21.594], [0.12, 6.454, 22.091], [-5.359, 3.142, 22.1], [-6.93, 5.355, 22.122], [-8.494, 7.564, 22.137], [1.692, 4.227, 22.122], [-0.773, 4.237, 23.232], [-2.344, 6.477, 23.234], [-3.903, 8.687, 23.276], [-9.392, 5.356, 23.283], [0.798, 2.016, 23.268], [-3.091, 2.85, 23.766], [-4.662, 5.099, 23.804], [-6.23, 7.311, 23.861], [-7.792, 9.512, 23.852], [2.399, 6.182, 23.779]]}, "structure_relaxed_in_r2scan": {"lattice_angstrom": [[3.921, 5.545, 0.0], [-11.762, 5.545, 0.0], [-4.824, 3.286, 40.306]], "species": ["W", "W", "W", "W", "W", "W", "W", "W", "W", "W", "Ir", "Ir", "Ir", "Ir", "Ir", "Ir", "Ir", "Ir", "Ir", "Ir", "Si", "Si", "Si", "Si", "Ge", "Si", "Ge", "Ge", "Ge", "Si", "Ge", "Ge", "Si", "Ge", "Ge", "Si", "Si", "Si", "Ge", "Si", "Ge", "Si", "Si", "Ge", "Ge", "Si", "Si", "Si", "Si", "Ge", "Ge", "Ge", "Ge", "Si", "Si", "Si", "Si", "Ge", "Ge", "Ge", "Ge", "Si", "Si", "Si", "Si", "Ge", "Ge", "Ge", "Ge", "Si", "Si", "Si", "Si", "Ge", "Ge", "Ge", "Ge", "Si", "Si", "Si", "Si", "Ge", "Ge", "Ge", "Ge", "Si", "Si", "Si", "Si", "Ge", "Ge", "Ge", "Ge", "Si", "Si", "Si", "Si", "Ge", "Ge", "Ge", "Ge", "Ge", "Si", "Ge", "Ge", "Si", "Ge", "Si", "Si", "Si", "Ge", "Ge", "Si", "Si", "Si", "Ge", "Ge", "Ge", "Ge", "Si", "Si", "Ge", "Si", "Ge", "Si", "Si", "Ir", "Ir", "Ir", "Ir", "Ir", "Ir", "Ir", "Ir", "Ir", "Ir", "W", "W", "W", "W", "W", "W", "W", "W", "W", "W", "Ir", "Ir", "Ir", "Ir", "Ir", "Ir", "Ir", "Ir", "Ir", "Ir", "W", "W", "W", "W", "W", "W", "W", "W", "W", "W", "Ir", "Ir", "Ir", "Ir", "Ir", "Ir", "Ir", "Ir", "Ir", "Ir", "W", "W", "W", "W", "W", "W", "W", "W", "W", "W", "Ir", "Ir", "Ir", "Ir", "Ir", "Ir", "Ir", "Ir", "Ir", "Ir"], "cartesian_positions_angstrom": [[3.227, 5.121, -15.439], [-7.012, 8.411, -15.374], [-5.398, 6.193, -15.357], [-2.298, 1.79, -15.353], [-3.883, 3.99, -15.319], [-9.368, 7.107, -15.074], [-7.688, 4.888, -14.958], [-0.654, 5.989, -14.948], [-2.29, 8.182, -14.939], [0.864, 3.772, -14.898], [-4.88, 8.306, -13.813], [-10.129, 5.022, -13.67], [-0.021, 1.646, -13.581], [-1.632, 3.916, -13.549], [-3.265, 6.128, -13.517], [-8.631, 8.984, -13.375], [-7.281, 6.69, -13.171], [1.635, 5.666, -13.249], [-5.589, 4.501, -13.165], [-3.913, 2.337, -13.145], [-9.56, 7.005, -12.345], [-0.584, 5.679, -12.269], [-2.181, 7.834, -12.139], [-5.169, 6.707, -12.136], [-7.991, 4.412, -12.07], [-1.786, 2.126, -11.97], [0.83, 3.539, -11.867], [-7.927, 10.685, -11.87], [-3.507, 4.362, -11.723], [-0.144, 5.742, -9.895], [-9.719, 6.889, -9.849], [-5.808, 6.676, -9.805], [-7.851, 5.38, -9.806], [-2.081, 7.145, -9.738], [-1.995, 1.474, -9.694], [-0.006, 0.152, -9.591], [-3.752, 5.442, -9.58], [-5.854, 8.233, -7.908], [-0.018, 4.228, -7.964], [-9.805, 8.362, -7.949], [-7.802, 9.643, -7.847], [-1.985, 8.382, -7.741], [-1.93, 2.802, -7.748], [-7.875, 4.136, -7.783], [-3.889, 4.11, -7.664], [-7.892, 5.566, -5.873], [-3.928, 5.578, -5.82], [0.035, -0.032, -5.893], [0.023, 5.529, -5.917], [-5.906, 6.925, -5.892], [-1.941, 6.915, -5.862], [-9.825, 6.985, -5.934], [-1.92, 1.355, -5.86], [-5.881, 8.317, -3.921], [-5.881, 2.772, -3.921], [1.96, 2.772, -3.921], [-1.96, 2.772, -3.921], [-7.841, 4.158, -3.921], [-3.921, 4.158, -3.921], [-7.841, 9.703, -3.921], [0.0, 4.158, -3.921], [-7.841, 5.545, -1.96], [-3.921, 5.545, -1.96], [0.0, 0.0, -1.96], [0.0, 5.545, -1.96], [-5.881, 6.931, -1.96], [-1.96, 6.931, -1.96], [-9.802, 6.931, -1.96], [-1.96, 1.386, -1.96], [-5.881, 8.317, 0.0], [-5.881, 2.772, 0.0], [1.96, 2.772, 0.0], [-1.96, 2.772, 0.0], [-7.841, 4.158, 0.0], [-3.921, 4.158, 0.0], [-7.841, 9.703, 0.0], [0.0, 4.158, 0.0], [-7.841, 5.545, 1.96], [-3.921, 5.545, 1.96], [0.0, 0.0, 1.96], [0.0, 5.545, 1.96], [-5.881, 6.931, 1.96], [-1.96, 6.931, 1.96], [-9.802, 6.931, 1.96], [-1.96, 1.386, 1.96], [-5.881, 8.317, 3.921], [-5.881, 2.772, 3.921], [1.96, 2.772, 3.921], [-1.96, 2.772, 3.921], [-7.841, 4.158, 3.921], [-3.921, 4.158, 3.921], [-7.841, 9.703, 3.921], [0.0, 4.158, 3.921], [-7.887, 5.595, 5.831], [-3.916, 5.545, 5.869], [0.009, -0.029, 5.917], [0.025, 5.534, 5.896], [-5.888, 6.926, 5.895], [-1.939, 6.897, 5.833], [-9.842, 6.978, 5.907], [-1.93, 1.384, 5.9], [-7.858, 4.119, 7.673], [-5.902, 2.833, 7.678], [-3.883, 4.103, 7.774], [-7.831, 9.653, 7.896], [1.93, 2.821, 7.888], [-0.018, 4.253, 7.935], [-1.908, 2.782, 7.861], [-5.863, 8.267, 7.895], [-7.799, 5.446, 9.601], [-2.125, 7.139, 9.647], [-9.761, 6.791, 9.666], [-3.814, 5.458, 9.712], [-7.864, 11.104, 9.795], [-0.122, 5.821, 9.807], [-5.802, 6.792, 9.837], [-1.924, 1.505, 9.898], [0.81, 3.543, 11.619], [-7.951, 4.592, 11.813], [-2.26, 7.969, 11.929], [-9.471, 6.934, 12.031], [-3.622, 4.624, 12.027], [-0.627, 5.734, 12.085], [-7.762, 10.515, 12.162], [-5.509, 7.088, 12.259], [-1.792, 2.253, 12.244], [-4.075, 2.307, 13.137], [-5.779, 4.47, 13.19], [1.498, 5.608, 13.267], [-7.454, 6.588, 13.315], [-9.014, 8.799, 13.362], [0.39, 1.693, 13.529], [-4.105, 8.424, 13.57], [-2.438, 6.24, 13.611], [-9.681, 5.098, 13.677], [-0.886, 4.019, 13.704], [-6.664, 8.509, 14.843], [-5.056, 6.32, 14.897], [-3.479, 4.149, 14.906], [3.574, 5.185, 15.013], [-1.954, 1.919, 15.006], [-5.802, 2.785, 15.343], [-0.307, 6.13, 15.328], [-7.408, 4.97, 15.403], [1.209, 3.862, 15.408], [-9.027, 7.162, 15.442], [0.335, 1.676, 16.585], [-1.206, 3.926, 16.575], [-2.773, 6.136, 16.538], [-4.357, 8.331, 16.534], [-9.866, 4.975, 16.578], [1.934, 5.883, 17.083], [-3.551, 2.576, 17.058], [-5.111, 4.79, 17.034], [-6.689, 6.998, 17.03], [-8.267, 9.187, 17.083], [-0.536, 5.908, 18.211], [-2.114, 8.126, 18.207], [-7.592, 4.793, 18.222], [-9.16, 6.992, 18.24], [1.037, 3.676, 18.236], [-1.272, 2.366, 18.753], [-2.845, 4.582, 18.74], [-4.404, 6.795, 18.73], [-5.977, 8.997, 18.763], [-11.468, 5.671, 18.764], [1.75, 5.694, 19.896], [-3.743, 2.371, 19.886], [-5.308, 4.59, 19.876], [-6.877, 6.797, 19.895], [-8.445, 9.014, 19.914], [-0.581, 4.359, 20.398], [-2.156, 6.579, 20.384], [-3.72, 8.793, 20.407], [-9.207, 5.46, 20.423], [0.985, 2.131, 20.41], [-3.045, 4.372, 21.547], [-4.618, 6.59, 21.546], [-6.186, 8.802, 21.575], [-7.75, 11.012, 21.575], [-1.478, 2.143, 21.545], [0.134, 6.37, 22.063], [-5.336, 3.061, 22.055], [-6.927, 5.261, 22.083], [-8.476, 7.476, 22.094], [1.712, 4.148, 22.082], [-0.769, 4.161, 23.22], [-2.339, 6.41, 23.198], [-3.907, 8.604, 23.251], [-9.397, 5.28, 23.253], [0.808, 1.945, 23.249], [-3.109, 2.8, 23.72], [-4.662, 5.055, 23.747], [-6.238, 7.254, 23.769], [-7.815, 9.457, 23.783], [2.391, 6.147, 23.712]]}}, {"contact_face": "(001)", "contact_strains_percent": [5.8, -4.8], "area_angstrom2": 87.0, "formula": "Ge59Ir45Si60W28", "electron_barrier_eV": 0.67, "hole_barrier_eV": 0.37, "interface_energy_J_per_m2": 0.47, "rough_electron_barriers_at_the_semiconductors_upper_and_lower_faces_from_the_field_in_its_middle_eV": [0.58, 0.75], "k_mesh": [6, 2, 1], "largest_force_eV_per_angstrom": 0.101, "relaxation_settled": true, "thickest_mixed_layer_angstrom": 2.7, "contact_atoms": 73, "contact_atoms_over_3.6_angstrom_from_the_semiconductors": 30, "structure_from_the_learned_potential": {"lattice_angstrom": [[0.0, 5.545, 0.0], [-15.682, 0.0, 0.0], [3.822, -0.144, 40.166]], "species": ["W", "W", "W", "W", "W", "W", "W", "Ir", "Ir", "Ir", "Ir", "Ir", "Ir", "Ir", "Ge", "Ir", "Si", "Ge", "Ir", "Ge", "Si", "Si", "Si", "Ge", "Ir", "Ir", "Ir", "Ir", "Si", "Ir", "Ir", "Si", "Ir", "Si", "Ge", "Si", "Ge", "Ge", "Ge", "Ge", "Si", "Ge", "Si", "Ge", "Ge", "Si", "Si", "Si", "Si", "Si", "Ge", "Ge", "Si", "Ge", "Ge", "Si", "Si", "Si", "Si", "Ge", "Ge", "Ge", "Ge", "Si", "Si", "Si", "Si", "Ge", "Ge", "Ge", "Ge", "Si", "Si", "Si", "Si", "Ge", "Ge", "Ge", "Ge", "Si", "Si", "Si", "Si", "Ge", "Ge", "Ge", "Ge", "Si", "Si", "Si", "Si", "Ge", "Ge", "Ge", "Ge", "Si", "Si", "Si", "Si", "Ge", "Ge", "Ge", "Ge", "Si", "Si", "Si", "Si", "Ge", "Ge", "Ge", "Ge", "Ge", "Si", "Si", "Si", "Ge", "Si", "Ge", "Ge", "Ge", "Ge", "Si", "Ge", "Ge", "Si", "Si", "Ge", "Ge", "Si", "Ge", "Si", "Ir", "Ir", "Ir", "Si", "Ge", "Ir", "Ir", "Ge", "Si", "Ge", "Si", "Si", "Ir", "Ir", "Ir", "Ge", "Si", "Si", "Si", "Ir", "Ir", "Ir", "Ir", "Ir", "Ir", "Ir", "W", "W", "W", "W", "W", "W", "W", "W", "W", "W", "W", "W", "W", "W", "Ir", "Ir", "Ir", "Ir", "Ir", "Ir", "Ir", "Ir", "Ir", "Ir", "Ir", "Ir", "Ir", "Ir", "W", "W", "W", "W", "W", "W", "W"], "cartesian_positions_angstrom": [[-5.11, 4.87, -17.283], [-14.208, 4.089, -17.172], [-11.969, 0.171, -17.136], [-9.621, 1.73, -17.117], [-7.384, 3.285, -17.159], [-0.861, 2.58, -17.127], [-2.899, 0.886, -17.121], [-5.14, 1.965, -16.53], [-14.27, 1.454, -16.373], [-11.955, 2.962, -16.359], [-7.355, 0.429, -16.394], [-9.645, 4.4, -16.28], [-0.709, 5.268, -16.282], [-3.075, 3.755, -16.125], [-10.535, 0.755, -14.931], [-5.829, 3.998, -14.901], [-15.399, 3.229, -14.819], [-13.175, 5.44, -14.779], [-1.676, 1.893, -14.5], [-7.186, 2.034, -14.531], [-7.929, 4.877, -14.39], [-4.112, 2.231, -14.338], [-11.29, 3.229, -14.128], [-2.257, 5.021, -14.139], [-15.435, 5.597, -13.671], [-13.56, 3.506, -13.192], [-9.787, 4.55, -12.993], [-11.83, 1.2, -12.967], [-5.615, 5.185, -12.881], [-3.599, 0.731, -12.538], [-7.677, 0.869, -12.482], [-14.135, 1.467, -12.198], [-5.662, 2.781, -12.242], [-9.749, 2.206, -12.14], [-1.591, 2.566, -12.036], [-15.462, 4.177, -11.822], [-11.9, 4.563, -11.687], [-7.737, 3.993, -11.584], [-3.644, 3.91, -11.547], [-5.827, 1.581, -10.038], [-3.873, 0.135, -9.921], [-1.797, 1.297, -9.877], [-7.832, 0.153, -9.856], [-13.82, 1.253, -9.767], [-9.861, 1.472, -9.795], [-15.649, 5.3, -9.738], [-11.78, 5.577, -9.579], [-1.977, 2.719, -7.905], [-13.748, 2.724, -7.852], [-5.865, 2.83, -7.94], [-3.895, 4.202, -7.935], [-7.8, 4.25, -7.878], [-9.756, 2.83, -7.834], [-0.028, 4.061, -7.744], [-11.771, 4.1, -7.742], [-11.754, 0.007, -5.85], [-7.813, 0.028, -5.881], [-3.929, -0.012, -5.912], [-0.021, -0.002, -5.866], [-13.726, 1.361, -5.876], [-9.777, 1.399, -5.891], [-5.861, 1.433, -5.938], [-1.986, 1.383, -5.896], [-9.802, 2.772, -3.921], [-5.881, 2.772, -3.921], [-1.96, 2.772, -3.921], [-13.722, 2.772, -3.921], [-11.762, 4.158, -3.921], [-7.841, 4.158, -3.921], [-3.921, 4.158, -3.921], [0.0, 4.158, -3.921], [-7.841, 0.0, -1.96], [-3.921, 0.0, -1.96], [0.0, 0.0, -1.96], [-11.762, 0.0, -1.96], [-9.802, 1.386, -1.96], [-5.881, 1.386, -1.96], [-1.96, 1.386, -1.96], [-13.722, 1.386, -1.96], [-5.881, 2.772, 0.0], [-1.96, 2.772, 0.0], [-13.722, 2.772, 0.0], [-9.802, 2.772, 0.0], [-7.841, 4.158, 0.0], [-3.921, 4.158, 0.0], [0.0, 4.158, 0.0], [-11.762, 4.158, 0.0], [-3.921, 0.0, 1.96], [0.0, 0.0, 1.96], [-11.762, 0.0, 1.96], [-7.841, 0.0, 1.96], [-5.881, 1.386, 1.96], [-1.96, 1.386, 1.96], [-13.722, 1.386, 1.96], [-9.802, 1.386, 1.96], [-1.96, 2.772, 3.921], [-13.722, 2.772, 3.921], [-9.802, 2.772, 3.921], [-5.881, 2.772, 3.921], [-3.921, 4.158, 3.921], [0.0, 4.158, 3.921], [-11.762, 4.158, 3.921], [-7.841, 4.158, 3.921], [-0.019, 0.024, 5.887], [-11.783, -0.046, 5.984], [-7.843, 0.058, 5.8], [-3.891, -0.067, 5.996], [-1.969, 1.393, 5.904], [-13.723, 1.388, 5.879], [-9.848, 1.36, 5.83], [-5.831, 1.34, 5.827], [-7.841, 4.105, 7.622], [-9.824, 2.812, 7.705], [-13.748, 2.899, 7.748], [-5.888, 2.757, 7.722], [-0.043, 4.232, 7.876], [-1.93, 2.727, 7.909], [-3.911, 4.059, 8.049], [-11.76, 4.195, 8.077], [-9.584, 1.438, 9.605], [-6.044, 1.337, 9.598], [-7.853, 5.324, 9.634], [-13.833, 1.625, 9.72], [-1.85, 1.431, 9.965], [-15.436, 5.439, 10.01], [-11.661, 1.289, 10.665], [-3.852, 3.935, 10.717], [-11.71, 4.247, 10.916], [-4.101, 1.015, 10.864], [-14.212, 3.839, 11.385], [-7.888, 3.908, 11.56], [-15.635, 1.786, 11.624], [-5.844, 2.57, 11.843], [-9.971, 2.726, 11.858], [-1.655, 3.406, 12.002], [-7.976, 1.085, 12.103], [-4.882, 5.229, 12.744], [-11.68, 0.508, 12.832], [-0.62, 5.399, 13.082], [-13.775, 1.536, 13.167], [-3.839, 3.189, 13.682], [-10.406, 4.161, 13.738], [-5.867, 1.524, 13.957], [-7.972, 2.866, 13.959], [-14.833, 3.522, 13.893], [-1.658, 1.971, 13.984], [-10.132, 1.498, 14.318], [-12.914, 4.735, 14.289], [-3.303, 0.329, 14.316], [-6.495, 4.636, 14.395], [-13.716, 1.513, 15.626], [-0.339, 0.001, 15.674], [-9.238, 4.772, 15.767], [-11.505, 3.259, 15.769], [-2.589, 3.971, 15.779], [-7.07, 0.892, 15.889], [-4.77, 2.332, 15.888], [-0.314, 2.711, 16.387], [-11.548, 0.405, 16.572], [-7.054, 3.577, 16.654], [-13.851, 4.305, 16.565], [-4.806, 5.132, 16.632], [-9.27, 2.024, 16.66], [-2.496, 1.177, 16.608], [-14.851, 0.834, 18.087], [-12.597, 2.363, 18.174], [-1.37, 4.719, 18.12], [-5.897, 1.585, 18.272], [-3.659, 3.213, 18.229], [-8.134, 0.011, 18.264], [-10.386, 4.007, 18.198], [-12.645, 5.162, 18.943], [-10.401, 1.185, 18.979], [-14.849, 3.525, 18.908], [-3.647, 0.36, 18.962], [-1.41, 1.976, 18.906], [-5.904, 4.361, 19.019], [-8.154, 2.783, 19.018], [-13.727, 1.58, 20.635], [-11.514, 3.203, 20.63], [-0.269, 0.0, 20.52], [-4.762, 2.369, 20.645], [-2.504, 3.939, 20.608], [-6.999, 0.796, 20.709], [-9.267, 4.772, 20.671], [-13.776, 4.357, 21.407], [-11.535, 0.407, 21.443], [-0.272, 2.717, 21.344], [-4.759, 5.073, 21.435], [-2.524, 1.16, 21.292], [-7.013, 3.545, 21.46], [-9.285, 1.956, 21.386]]}, "structure_relaxed_in_r2scan": {"lattice_angstrom": [[0.0, 5.545, 0.0], [-15.682, 0.0, 0.0], [4.094, -0.282, 40.075]], "species": ["W", "W", "W", "W", "W", "W", "W", "Ir", "Ir", "Ir", "Ir", "Ir", "Ir", "Ir", "Ge", "Ir", "Si", "Ge", "Ir", "Ge", "Si", "Si", "Si", "Ge", "Ir", "Ir", "Ir", "Ir", "Si", "Ir", "Ir", "Si", "Ir", "Si", "Ge", "Si", "Ge", "Ge", "Ge", "Ge", "Si", "Ge", "Si", "Ge", "Ge", "Si", "Si", "Si", "Si", "Si", "Ge", "Ge", "Si", "Ge", "Ge", "Si", "Si", "Si", "Si", "Ge", "Ge", "Ge", "Ge", "Si", "Si", "Si", "Si", "Ge", "Ge", "Ge", "Ge", "Si", "Si", "Si", "Si", "Ge", "Ge", "Ge", "Ge", "Si", "Si", "Si", "Si", "Ge", "Ge", "Ge", "Ge", "Si", "Si", "Si", "Si", "Ge", "Ge", "Ge", "Ge", "Si", "Si", "Si", "Si", "Ge", "Ge", "Ge", "Ge", "Si", "Si", "Si", "Si", "Ge", "Ge", "Ge", "Ge", "Ge", "Si", "Si", "Si", "Ge", "Si", "Ge", "Ge", "Ge", "Ge", "Si", "Ge", "Ge", "Si", "Si", "Ge", "Ge", "Si", "Ge", "Si", "Ir", "Ir", "Ir", "Si", "Ge", "Ir", "Ir", "Ge", "Si", "Ge", "Si", "Si", "Ir", "Ir", "Ir", "Ge", "Si", "Si", "Si", "Ir", "Ir", "Ir", "Ir", "Ir", "Ir", "Ir", "W", "W", "W", "W", "W", "W", "W", "W", "W", "W", "W", "W", "W", "W", "Ir", "Ir", "Ir", "Ir", "Ir", "Ir", "Ir", "Ir", "Ir", "Ir", "Ir", "Ir", "Ir", "Ir", "W", "W", "W", "W", "W", "W", "W"], "cartesian_positions_angstrom": [[-5.153, 4.848, -17.25], [-14.302, 4.041, -17.022], [-12.065, 0.156, -17.028], [-9.73, 1.757, -17.027], [-7.489, 3.306, -17.139], [-0.97, 2.616, -17.016], [-3.003, 0.863, -16.924], [-5.224, 2.0, -16.581], [-14.382, 1.417, -16.311], [-12.089, 2.981, -16.208], [-7.383, 0.374, -16.403], [-9.736, 4.462, -16.204], [-0.84, 5.266, -16.196], [-3.181, 3.762, -15.984], [-10.639, 0.802, -14.8], [-5.96, 3.904, -14.856], [-15.578, 3.263, -14.712], [-13.161, 5.658, -14.581], [-1.774, 1.865, -14.366], [-7.628, 2.099, -14.619], [-7.96, 4.975, -14.319], [-4.238, 2.21, -14.323], [-11.207, 3.301, -14.055], [-2.351, 4.947, -14.018], [-15.494, 5.61, -13.63], [-13.557, 3.478, -13.391], [-9.782, 4.694, -12.89], [-11.825, 1.328, -12.744], [-5.69, 5.161, -12.9], [-3.731, 0.73, -12.522], [-7.684, 0.985, -12.457], [-14.182, 1.518, -12.208], [-5.631, 2.812, -12.221], [-9.694, 2.345, -12.116], [-1.568, 2.594, -11.949], [-15.386, 4.135, -11.835], [-12.015, 4.609, -11.768], [-7.704, 4.06, -11.538], [-3.604, 3.932, -11.511], [-5.821, 1.619, -10.016], [-3.882, 0.135, -9.872], [-1.782, 1.255, -9.849], [-7.826, 0.195, -9.797], [-13.811, 1.317, -9.773], [-9.912, 1.447, -9.819], [-15.578, 5.287, -9.754], [-11.834, 5.525, -9.601], [-1.955, 2.718, -7.9], [-13.749, 2.735, -7.824], [-5.88, 2.836, -7.91], [-3.896, 4.188, -7.905], [-7.822, 4.245, -7.856], [-9.782, 2.825, -7.847], [-0.018, 4.078, -7.744], [-11.785, 4.11, -7.724], [-11.754, 0.013, -5.84], [-7.825, 0.028, -5.868], [-3.926, -0.008, -5.899], [-0.022, 0.002, -5.863], [-13.728, 1.357, -5.868], [-9.785, 1.404, -5.895], [-5.868, 1.422, -5.93], [-1.985, 1.386, -5.894], [-9.802, 2.772, -3.921], [-5.881, 2.772, -3.921], [-1.96, 2.772, -3.921], [-13.722, 2.772, -3.921], [-11.762, 4.158, -3.921], [-7.841, 4.158, -3.921], [-3.921, 4.158, -3.921], [0.0, 4.158, -3.921], [-7.841, 0.0, -1.96], [-3.921, 0.0, -1.96], [0.0, 0.0, -1.96], [-11.762, 0.0, -1.96], [-9.802, 1.386, -1.96], [-5.881, 1.386, -1.96], [-1.96, 1.386, -1.96], [-13.722, 1.386, -1.96], [-5.881, 2.772, 0.0], [-1.96, 2.772, 0.0], [-13.722, 2.772, 0.0], [-9.802, 2.772, 0.0], [-7.841, 4.158, 0.0], [-3.921, 4.158, 0.0], [0.0, 4.158, 0.0], [-11.762, 4.158, 0.0], [-3.921, 0.0, 1.96], [0.0, 0.0, 1.96], [-11.762, 0.0, 1.96], [-7.841, 0.0, 1.96], [-5.881, 1.386, 1.96], [-1.96, 1.386, 1.96], [-13.722, 1.386, 1.96], [-9.802, 1.386, 1.96], [-1.96, 2.772, 3.921], [-13.722, 2.772, 3.921], [-9.802, 2.772, 3.921], [-5.881, 2.772, 3.921], [-3.921, 4.158, 3.921], [0.0, 4.158, 3.921], [-11.762, 4.158, 3.921], [-7.841, 4.158, 3.921], [-0.01, 0.03, 5.884], [-11.772, -0.04, 5.989], [-7.837, 0.047, 5.788], [-3.905, -0.032, 5.952], [-1.961, 1.397, 5.908], [-13.72, 1.389, 5.874], [-9.836, 1.35, 5.825], [-5.846, 1.341, 5.803], [-7.821, 4.096, 7.597], [-9.775, 2.781, 7.699], [-13.77, 2.88, 7.742], [-5.894, 2.725, 7.704], [-0.042, 4.269, 7.894], [-1.945, 2.788, 7.882], [-3.944, 4.092, 7.964], [-11.742, 4.133, 8.059], [-9.495, 1.408, 9.594], [-6.028, 1.3, 9.592], [-7.804, 5.257, 9.623], [-13.739, 1.519, 9.652], [-1.963, 1.869, 10.125], [-15.204, 5.284, 10.052], [-11.577, 1.321, 10.595], [-3.896, 3.824, 10.598], [-11.644, 4.163, 10.755], [-4.086, 0.965, 10.838], [-14.053, 3.658, 11.35], [-7.864, 3.893, 11.552], [-15.539, 1.595, 11.588], [-5.854, 2.571, 11.804], [-9.902, 2.713, 11.864], [-1.384, 3.333, 12.177], [-7.968, 1.06, 12.09], [-4.75, 5.072, 12.637], [-11.537, 0.336, 12.675], [-0.421, 5.283, 13.094], [-13.591, 1.341, 13.161], [-3.657, 3.105, 13.69], [-10.356, 4.053, 13.808], [-5.777, 1.414, 13.873], [-7.889, 2.805, 13.94], [-14.682, 3.316, 13.808], [-1.468, 1.806, 13.99], [-10.116, 1.427, 14.277], [-12.787, 4.616, 14.256], [-3.283, 0.294, 14.29], [-6.399, 4.551, 14.31], [-13.541, 1.337, 15.587], [-0.164, -0.179, 15.638], [-9.141, 4.644, 15.779], [-11.399, 3.102, 15.814], [-2.427, 3.819, 15.749], [-6.948, 0.758, 15.856], [-4.607, 2.115, 15.819], [-0.161, 2.523, 16.353], [-11.421, 0.251, 16.646], [-6.898, 3.426, 16.608], [-13.701, 4.166, 16.546], [-4.671, 4.935, 16.567], [-9.141, 1.872, 16.638], [-2.336, 0.972, 16.566], [-14.706, 0.658, 18.061], [-12.477, 2.223, 18.269], [-1.245, 4.635, 18.113], [-5.796, 1.495, 18.218], [-3.57, 3.077, 18.161], [-8.018, -0.136, 18.289], [-10.271, 3.881, 18.208], [-12.524, 5.024, 19.01], [-10.267, 1.059, 18.987], [-14.72, 3.341, 18.848], [-3.539, 0.22, 18.898], [-1.291, 1.832, 18.822], [-5.79, 4.236, 18.992], [-8.034, 2.662, 19.017], [-13.623, 1.447, 20.733], [-11.405, 3.048, 20.679], [-0.166, -0.135, 20.432], [-4.639, 2.208, 20.614], [-2.403, 3.782, 20.525], [-6.903, 0.672, 20.725], [-9.142, 4.653, 20.695], [-13.706, 4.255, 21.453], [-11.404, 0.177, 21.459], [-0.21, 2.62, 21.203], [-4.624, 5.03, 21.391], [-2.389, 1.009, 21.214], [-6.871, 3.39, 21.483], [-9.159, 1.92, 21.383]]}}], "notes_on_the_results": {"notes": ["the relaxation of cell 2 stopped before it had settled, so those values aren't a fully relaxed interface's", "in 3 of its 4 cells the two crystals have mixed, so the interface isn't abrupt: the barrier there is that of the mixed layer found, and not of the contact's own crystal and face, and the interface energy includes the heat of that reaction, as far as this thin cell and short search let it go", "the search could add or remove atoms at the chemical potentials given, as if from a reservoir, and the interface energy includes what that gained; had the two crystals been their only source, with pure elements left over, the same cells would give 1.00 J/m², or less if those elements reacted in turn"]}, "run_times": ["structure search with the learned potential PET-MAD, 8 runs (135 to 240 atoms): 789 to 2,082 s each on 16 vCPUs (AMD EPYC).", "r²SCAN relaxation in our DFT code, 2 runs (223 to 236 atoms): 442 to 1,201 s each on 60 vCPUs (Intel Xeon).", "r²SCAN single point in our DFT code (236 atoms): 1,628 s on 60 vCPUs (Intel Xeon).", "r²SCAN single point in our DFT code, 3 runs (192 to 223 atoms): 162 to 216 s each on 60 vCPUs (AMD EPYC, Intel Xeon).", "r²SCAN relaxation in our DFT code, 2 runs (192 to 196 atoms): 731 to 918 s each on 16 vCPUs (AMD EPYC, Intel Xeon)."]}